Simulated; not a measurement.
{"formula": "Ba2MgMoO6", "space_group": "Fm-3m", "property": "point defect", "of": {"defect": "La on Ba's site"}, "method": {"name": "HSE06 supercell at one k-point, with the atoms held where r²SCAN left them after a search in PBEsol, and corrected for its size", "program": "VASP 6.6.1, with our DFT code for the band gap and the permittivities, and pydefect 0.10.1 for the correction"}, "notes": ["Charges from +1 to −1 were calculated, in a supercell of 60 atoms whose images lie 9.9 Å apart. There, at one mean-value k-point, away from Γ, VASP relaxed ten defect structures with PBEsol, and then, with r²SCAN, the best at each charge that the defect held. A relaxation stops, often at its first step in the second functional, once it is predicted to gain under 4 meV more in the first or 8 meV in the second, and that gain is counted. One that runs out of steps may have up to 50 meV left. The size correction (after Kumagai and Oba) uses a static permittivity of 23.", "Only the nearest neighbours are listed, so longer bonds may be left out.", "In such a compound of Mo, HSE06's gap may be too wide as well as too narrow, and the levels' depths err with it.", "The remaining notes are on the crystal's structure and ground state.", "The gap in r²SCAN is typically 20 to 30% too narrow, by our tests."], "caution": "Some of these results are doubtful; see the notes after them.", "values": {"host_band_gap_eV": 3.46, "stable_charges": [1, 0], "further_charges_may_be_stable": true, "transition_levels": [{"charges": "+1/0", "above_valence_band_eV": 3.08, "below_conduction_band_eV": 0.38}]}, "structure": {"cell": {"a": 8.098}, "sites": [["Ba", "8c", 0.25, 0.25, 0.25], ["Mg", "4a", 0, 0, 0], ["Mo", "4b", 0.5, 0.5, 0.5], ["O", "24e", 0.2618, 0, 0]], "relaxed_in": "r²SCAN", "starting_structure": "a calculated one from the Materials Cloud three-dimensional crystals database, as copied in the data set Massive Atomic Diversity"}, "ground_state": {"method": "r²SCAN", "program": "our DFT code", "energy_above_hull_meV_per_atom": 0, "magnetic_order": "none"}, "notes_on_the_results": {"notes": ["VASP then ran HSE06 on two of the defect's structures and on the perfect cell, with the atoms held. Those are the states that were stable in r²SCAN or might become so, with any other spin that lay lowest in PBEsol but that neither of the two could hold, and the hybrid hasn't tested any other charge. The valence-band top is the perfect cell's highest level, moved by r²SCAN's step from its k-point to the true top, and the gap of 3.5 eV is HSE06's by our DFT code.", "As the Fermi level rises through the gap, the defect's charge goes from +1 to 0. (+1/0) lies 3.08 eV above the valence-band top and 0.38 eV below the conduction-band bottom. No negative state was found to be stable in the gap (but no starting structure put a second electron into the first one's distortion).", "Counting from the valence-band top, the study from r²SCAN's energies, in the same gap, has (+1/0) at 2.86 eV. That study's energy at a charge of 0 isn't plain r²SCAN's, whose self-interaction tends to spread a carrier. The trapped electron's energy is taken from its orbital, as calculated in the same structure without that carrier.", "At a charge of +1, it has 12 O at 2.74 to 2.81 Å, where Ba had 12 O at 2.86 Å. At a charge of 0, with one unpaired electron and 80% of the atoms' spin on one Mo, it has 12 O at 2.51 to 3.02 Å, where Ba had 12 O at 2.86 Å.", "With self-interaction taken out, the study in r²SCAN traps an electron 0.59 eV from the conduction-band bottom, at a charge of 0. Methods can differ by half an eV or more on such a carrier, even on one structure.", "Where La has a partly filled d or f shell, its levels are less sure, since its structures and spins come from semilocal functionals, and a hybrid too can misplace such a shell. At a charge of −1 the extra electrons spread widely from each of the search's usual starting structures that settled in PBEsol, whose conduction band lies too low. So four distorted starting structures were relaxed again at a k-point where that band lies 0.06 eV higher. None gave a settled structure with those electrons localised in the gap. A DX centre isn't ruled out."], "on_the_method": {"known_error": "Twenty donors' levels were 0.13 eV from measured ones on average, but the eight deeper than 0.1 eV were 0.3 off and the worst 1.2."}}, "run_times": {"this_property": ["Our DFT code, r²SCAN single point (10 atoms, 4×4×4 k-mesh): 5 s on 4 vCPUs (AMD EPYC).", "Our DFT code, HSE06 single point (10 atoms, 4×4×4 k-mesh): 8 s on 16 vCPUs (AMD EPYC).", "Our DFT code, r²SCAN single point with band energies (10 atoms, 5×5×5 k-mesh, bands at 4 k-points): 6 s on 4 vCPUs (Intel Xeon).", "Our DFT code, r²SCAN DFPT Γ-point phonons, permittivity and Born charges with their ground state (10 atoms, 5×5×5 k-mesh, further k-points of its own for the field's response): 22 s on 16 vCPUs (Intel Xeon).", "pydefect, finite-size charge corrections, 14 runs: 1 to 4 s each on 4 vCPUs, summing to 32 s.", "Its runs, timed or not, include those on the perfect crystal, and the semilocal search for the defect's structures."]}}